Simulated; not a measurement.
{"material": "amorphous Hf₅₆Y₄₄ oxide", "family": "amorphous high-κ oxides", "design": {"base": "Hf", "second": "Y", "second_percent": 44, "third": null, "third_percent": 0, "fourth": null, "fourth_percent": 0, "nitrogen": 0}, "nominal_atomic_percent": {"Hf": 20.14, "O": 64.03, "Y": 15.83}, "method": "One cell of this glass, which learned potentials quenched from the melt and DFT then relaxed. One cell's values scatter about the glass's. Springs kept the hot anions from pairing. So fast a quench leaves more disorder than a real glass has, and the composition may really crystallise or unmix. VASP then calculated the cells in r²SCAN+rVV10 at one k-point, without spin. A cell counts as relaxed if no force is over 0.15 eV/Å. A learned potential proposes how the ions follow a strain or a field, and directions in which it slides are pinned. That can leave one cell's modulus a fifth too high. The moduli are Voigt's averages, an upper bound. Neighbours are counted within 1.32 times the cation's usual distance to its three nearest anions, and their means are over the cations. The mean bond length averages each kind of bond's median. The formation energy is from the elements' crystals and molecules, whose runs had their own cutoff and k-meshes, with no correction. The electrons' responses are plain r²SCAN's. The spectrum is of independent electrons on a finer mesh, with the empty bands raised by HSE06's shift. Tauc's line is fitted where α is 30,000 to 200,000 per cm, and no gap is given where it ends well below the cells' lowest transitions. The index is at 633 nm, from ε∞ in a finite field, with that spectrum's dispersion.", "check_against_measurements": {"summary": "Against measurements on dense films and bulk glasses of oxides and oxynitrides, this method's mean error, and its root-mean-square error in a change, were: density 1% low and 5% (45 cases); Young's modulus 18% low and 21% (29 cases); index 1% high and 3% (34 cases); dielectric constant κ 3% low and 37% (76 cases); Tauc gap 13% low and 23% (31 cases, and 1 with no value). Over amorphous materials of all sorts, they were 1% high and 2% for 50 bond lengths, and 1% high and 13% for 53 coordination numbers. No formation energy or thermal conductivity was compared.", "properties": {"density": {"bar": "met", "least_change_taken_as_resolved": "12%"}, "Young's modulus": {"bar": "missed, with an error in a change of 21% (23% among films), against a bar of 11% and 64% for predicting no change", "least_change_taken_as_resolved": "26%"}, "refractive index": {"bar": "missed, with an error in a change of 4.1% among films, against a bar of 3.5% and 19% for predicting no change", "least_change_taken_as_resolved": "7%"}, "dielectric constant κ": {"bar": "missed, with an error in a change of 37% (45% among films), against a bar of 15% and 90% for predicting no change", "least_change_taken_as_resolved": "57%"}, "Tauc gap": {"bar": "missed, with an error in a change of 23%, against a bar of 9% and 39% for predicting no change", "least_change_taken_as_resolved": "26%"}, "mean bond length": {"bar": "missed, with an error in a change of 2.7% among films, against a bar of 2% and 22% for predicting no change", "least_change_taken_as_resolved": "4%"}, "mean coordination number": {"bar": "missed, with an error in a change of 13% (15% among films), against a bar of 10% and 69% for predicting no change", "least_change_taken_as_resolved": "17%"}}}, "atoms_in_the_cell": {"Hf": 20, "O": 64, "Y": 16}, "density_g_per_cm3": 7.672, "youngs_modulus_gpa": 119.797, "mean_coordination": 6.361, "mean_bond_length_angstrom": 2.189, "formation_energy_ev_per_atom": -3.806, "bulk_modulus_gpa": 122.145, "shear_modulus_gpa": 44.816, "failures": [], "structure_from_the_learned_potential": {"cubic_cell_side_angstrom": 10.956, "positions_angstrom": {"Hf": [[0.364, 3.845, 7.003], [4.595, 5.327, 3.524], [5.484, 2.709, 1.816], [10.014, 2.596, 10.105], [5.013, 7.66, 9.377], [9.007, 1.871, 6.319], [2.555, 9.609, 7.186], [3.318, 2.326, 6.204], [8.468, 9.404, 4.59], [4.545, 10.577, 0.822], [7.806, 0.299, 0.005], [3.608, 4.603, 8.407], [7.973, 5.325, 7.49], [10.358, 5.292, 1.702], [2.253, 6.056, 5.933], [2.062, 8.826, 10.283], [6.269, 2.427, 9.241], [2.714, 1.459, 9.466], [0.439, 0.297, 4.712], [6.216, 3.083, 5.445]], "O": [[2.633, 10.786, 0.244], [0.533, 8.354, 8.633], [4.624, 1.335, 10.292], [1.813, 5.331, 7.934], [1.741, 10.297, 3.313], [10.654, 4.124, 9.005], [0.238, 1.674, 3.014], [7.94, 2.524, 4.641], [4.353, 1.086, 2.226], [9.111, 9.54, 7.201], [6.737, 0.405, 9.138], [0.826, 10.465, 6.537], [5.803, 9.03, 8.101], [4.074, 9.468, 5.867], [5.88, 3.613, 0.116], [10.956, 2.167, 5.772], [4.827, 3.146, 7.679], [4.409, 5.793, 9.726], [6.267, 3.965, 3.234], [7.055, 2.03, 7.099], [10.601, 9.175, 4.466], [1.166, 4.469, 1.636], [10.713, 7.095, 2.538], [5.872, 6.838, 4.014], [2.057, 2.652, 7.804], [6.582, 6.768, 7.861], [6.428, 9.944, 0.62], [8.976, 9.688, 10.219], [9.816, 1.548, 8.258], [3.601, 0.583, 7.541], [8.03, 2.177, 10.149], [0.512, 9.207, 0.725], [4.336, 3.811, 5.037], [9.259, 3.873, 6.709], [8.509, 7.453, 5.298], [6.734, 7.39, 10.555], [9.639, 0.916, 0.806], [4.059, 6.118, 6.774], [0.171, 5.778, 6.141], [4.485, 9.368, 2.501], [9.719, 4.372, 3.35], [8.084, 9.072, 2.696], [1.754, 8.011, 5.804], [3.668, 3.768, 2.353], [6.88, 4.965, 5.829], [9.299, 0.375, 4.84], [7.112, 1.51, 1.699], [0.861, 1.692, 10.415], [5.05, 1.338, 5.355], [6.696, 9.706, 5.433], [9.302, 3.774, 0.749], [9.272, 6.74, 8.1], [2.378, 1.385, 4.724], [1.798, 6.847, 10.778], [7.288, 4.31, 8.977], [3.191, 8.27, 8.535], [7.937, 6.335, 1.957], [4.1, 8.654, 10.892], [9.693, 6.365, 10.956], [1.798, 10.535, 8.968], [2.724, 6.168, 3.928], [1.936, 3.966, 5.585], [3.024, 3.542, 10.022], [4.749, 6.138, 1.688]], "Y": [[3.949, 10.79, 4.032], [7.915, 8.458, 8.687], [5.647, 7.715, 6.057], [1.369, 8.154, 3.447], [3.089, 5.149, 0.589], [9.007, 2.305, 2.647], [8.034, 5.7, 4.026], [9.455, 8.281, 1.112], [1.7, 3.318, 3.469], [7.433, 5.274, 0.065], [0.791, 0.345, 1.296], [10.572, 10.48, 8.568], [0.217, 6.273, 9.326], [10.491, 7.905, 6.45], [5.789, 10.951, 7.071], [6.096, 7.949, 1.883]]}}, "structure_relaxed_by_dft": {"cubic_cell_side_angstrom": 10.92, "positions_angstrom": {"Hf": [[0.357, 3.801, 7.028], [4.553, 5.292, 3.503], [5.428, 2.683, 1.83], [9.979, 2.605, 10.091], [5.013, 7.618, 9.329], [8.965, 1.886, 6.268], [2.52, 9.552, 7.158], [3.27, 2.322, 6.16], [8.432, 9.383, 4.568], [4.543, 10.518, 0.806], [7.787, 0.293, 0.027], [3.652, 4.603, 8.363], [7.962, 5.325, 7.508], [10.288, 5.294, 1.667], [2.235, 6.036, 5.941], [2.083, 8.8, 10.248], [6.255, 2.397, 9.207], [2.726, 1.437, 9.422], [0.428, 0.302, 4.677], [6.164, 3.094, 5.457]], "O": [[2.635, 10.754, 0.224], [0.568, 8.356, 8.53], [4.633, 1.287, 10.256], [1.834, 5.285, 7.929], [1.736, 10.261, 3.299], [10.594, 4.151, 9.008], [0.226, 1.657, 2.985], [7.933, 2.651, 4.635], [4.339, 1.05, 2.22], [9.061, 9.579, 7.146], [6.73, 0.371, 9.109], [0.813, 10.462, 6.506], [5.788, 9.0, 8.06], [4.058, 9.427, 5.854], [5.835, 3.554, 0.113], [10.912, 2.176, 5.71], [4.832, 3.115, 7.633], [4.461, 5.741, 9.713], [6.211, 3.926, 3.259], [7.042, 1.998, 7.071], [10.552, 9.168, 4.445], [1.134, 4.453, 1.55], [10.693, 7.077, 2.517], [5.851, 6.781, 3.995], [2.021, 2.613, 7.772], [6.552, 6.749, 7.894], [6.423, 9.884, 0.623], [8.992, 9.687, 10.178], [9.84, 1.629, 8.195], [3.579, 0.581, 7.515], [8.022, 2.142, 10.101], [0.532, 9.168, 0.705], [4.296, 3.845, 5.057], [9.22, 3.89, 6.68], [8.45, 7.42, 5.278], [6.729, 7.391, 10.552], [9.61, 0.915, 0.829], [4.052, 6.106, 6.783], [0.172, 5.781, 6.216], [4.458, 9.301, 2.495], [9.847, 4.321, 3.373], [8.057, 9.028, 2.675], [1.743, 7.994, 5.776], [3.614, 3.736, 2.362], [6.823, 4.977, 5.876], [9.222, 0.42, 4.743], [7.079, 1.504, 1.694], [0.845, 1.658, 10.347], [5.015, 1.355, 5.32], [6.649, 9.679, 5.376], [9.218, 3.761, 0.766], [9.228, 6.781, 8.089], [2.341, 1.388, 4.689], [1.822, 6.817, 10.712], [7.281, 4.284, 8.979], [3.202, 8.228, 8.506], [7.984, 6.223, 1.999], [4.097, 8.622, 10.854], [9.659, 6.376, 10.896], [1.798, 10.488, 8.933], [2.686, 6.136, 3.911], [1.907, 3.964, 5.588], [3.046, 3.497, 9.963], [4.805, 6.049, 1.644]], "Y": [[3.926, 10.74, 4.017], [7.884, 8.487, 8.677], [5.672, 7.659, 6.027], [1.376, 8.124, 3.429], [3.079, 5.096, 0.571], [8.975, 2.277, 2.655], [8.05, 5.579, 4.069], [9.433, 8.263, 1.093], [1.522, 3.375, 3.469], [7.315, 5.257, 0.104], [0.805, 0.341, 1.283], [10.55, 10.499, 8.534], [0.226, 6.284, 9.266], [10.441, 7.91, 6.431], [5.754, 10.902, 7.029], [6.085, 7.909, 1.906]]}}, "run_times": ["melt and quench on the learned potential PET-MAD-S 1.6 (with VASP's single points, to correct its pressure), 6 runs (100 to 103 atoms): 3,590 to 13,707 s each on 4 vCPUs (AMD EPYC, Intel Xeon).", "r²SCAN+rVV10 relaxation in VASP, 6 runs (100 to 103 atoms): 349 to 1,553 s each on 16 vCPUs (AMD EPYC, Intel Xeon).", "r²SCAN response to a field in VASP, 4 runs (100 to 103 atoms): 1,778 to 3,798 s each on 16 vCPUs (AMD EPYC).", "r²SCAN+rVV10 force constants in VASP, 4 runs (100 to 103 atoms): 570 to 1,374 s each on 16 vCPUs (AMD EPYC, Intel Xeon).", "r²SCAN+rVV10 elastic constants in VASP, 6 runs (100 to 103 atoms): 1,187 to 1,777 s each on 16 vCPUs (AMD EPYC, Intel Xeon).", "HSE06 levels in VASP, 4 runs (100 to 103 atoms): 174 to 510 s each on 16 vCPUs (AMD EPYC, Intel Xeon).", "r²SCAN optical spectrum in VASP, 4 runs (100 to 103 atoms): 530 to 1,240 s each on 16 vCPUs (AMD EPYC, Intel Xeon)."]}